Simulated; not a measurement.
{"film": "amorphous In–Ga oxide (In:Ga = 1:1)", "defect": "two H in an oxygen vacancy", "method": "Plane-wave PAW DFT in VASP 6.6.1, with the potentials In_d, Ga_d_GW, Zn, O and H, at 450 eV, in a periodic amorphous cell of about 72 metal atoms, made self-consistent at the one k-point (¼, ¼, ¼). Each run begins with a rough one in PBEsol, which in a charged cell gives a BRMIX warning, as it starts from neutral atoms. Every run is a single point at a structure that r²SCAN relaxed in our DFT code, in a cell that a learned potential had quenched. A defect's structure is a minimum from a search about one site. It needn't be the lowest there, nor its charge the stable one. The cell has one defect for about 100 O, and a uniform background cancels any charge. Its O are matched to the perfect film's by the least movement, which also names any vacant site, and a distance from the defect is from the nearest of that site and its H. r²SCAN and LAK are meta-GGAs, and HSE06 is a screened hybrid. A quadrupole coupling, as NMR sees it, is C_Q = eQV_zz/h, where V_zz is the largest principal value in size of the electric field gradient at the nucleus, with the atoms at rest and no spin. η is that tensor's asymmetry, from 0 to 1, and near 1 the sign of C_Q means little. Q is 2.85783 for ²H, −25.58 for ¹⁷O, 772 for ¹¹⁵In, 107 for ⁷¹Ga and 122 for ⁶⁷Zn, in mb (Pyykkö, Mol. Phys. 116, 1328, 2018), the last good to 8%. The cores are frozen, so their polarisation is left out. The atoms described are any H, any hydroxyl's O, the nearest metal to any H on metal and, where electrons are trapped, the nearby metal or pair of metals whose spheres gain most s electrons in r²SCAN. Beside an H, those must also match the metals that hold the electrons in our DFT code. If that leaves no O or no metal, the most changed one is added, which is that within 4 Å whose 1s level the defect moves most, up or down. In, Ga and Zn count as bonded to O within 2.65, 2.35 and 2.5 Å, and to H within 2.45, 2.2 and 2.25, and H to O within 1.3.", "film's_making": "The film is modelled by 8 cubic, periodic and stoichiometric cells of 180 atoms, with no surface and no hydrogen of their own. A learned potential cooled each from a melt, at 10 K/ps from 1,900 to 700 K, at no pressure. r²SCAN relaxed the cells to zero pressure, though a cube keeps a shear stress of about 1 GPa, and aged them: it put a vacancy (neutral, and +2) or a proton at each O, or a hydride beside each metal atom, relaxed, undid that and relaxed again, and kept any form that was over 0.04 eV lower with no O–O or metal–metal bond. A wider search can still find lower ones. A sputtered or ALD film isn't made so, and its structure may differ.", "known_errors": "Against PySCF's r²SCAN with all electrons in 11 small molecules, the gradients at In, Ga and Zn were on average 10 to 12% too small with the usual potentials, and 2 to 4% with semicore ones, which free the next s and p shells. With either they were about 4% too small at O, and 3% too large at H. In four cells of amorphous InGaZnO₄, semicore potentials raised In's by 10%, Ga's by 9% and Zn's by 4%. No value here is corrected for that. In five defects' cells with the usual potentials, a cutoff of 600 eV or four k-points moved an element's in r²SCAN by under 1% on average. No larger cell was tried, and no second code has repeated a film.", "lab_check": "Against seven measured couplings of Zn, Ga and O in crystalline oxides and hydroxides, r²SCAN's median miss was 20%, which misses our bar of 15%, LAK's 20% and HSE06's 18%. r²SCAN's were 20 to 26% too small at three Ga, 43% at the one Zn, and up to 17% too large at three O. With semicore potentials, which we tried afterwards, its median miss was 18%. We found none at In or H, or in a film.", "series": "Quadrupole couplings: pairs of H in oxygen vacancies in amorphous In–Ga oxide (In:Ga = 1:1)", "cell": {"name": "cell 2, site 133", "atoms_with_no_defect": "In36 Ga36 O108", "side_Å": 13.21, "film's_density_g/cm³": 6.02}, "charge": "+2", "hydrogen_is": "one H on metal and a hydroxyl", "metals_about_the_vacant_site_in_the_perfect_film": "InGa2", "atoms_within_4_Å_of_the_defect_or_described_below,_by_their_numbers_in_this_cell,_xyz_in_Å": "the vacant site: 0.33 0.46 -0.24; H 179: 0.00 0.00 0.00; H 180: -1.66 3.85 -0.61; O 164: -1.20 4.59 -1.11; O 108: -2.34 3.23 0.66; Ga 50: 0.03 -1.64 0.13; In 10: -1.14 1.45 0.62; Ga 61: 0.90 1.47 -2.06; O 136: -0.82 1.78 -1.57; Ga 43: -1.12 5.85 0.32; O 93: 2.38 0.49 -1.58; Ga 59: 0.09 4.22 -2.45; O 85: 1.83 -1.85 -0.24; O 120: -0.81 -1.89 1.69; O 147: 0.46 2.53 1.75; In 2: -4.16 2.36 -0.01; O 134: -2.90 0.68 -0.30; O 99: -1.29 0.74 2.71; O 79: -1.23 5.34 2.09; O 100: -0.28 -2.82 -1.28; Ga 55: 3.28 -0.71 -0.28; O 146: -4.70 4.72 -1.01; Ga 49: -2.85 3.85 2.38; O 80: -2.71 -6.45 0.31; O 142: -3.88 2.19 -2.30; O 141: 1.50 3.26 -1.63; In 12: 2.31 1.71 2.14; Ga 37: -2.37 1.06 -2.45; Ga 40: -3.95 6.45 -0.96; O 118: 0.42 -6.58 -0.29; O 86: -2.57 4.54 -3.91; O 156: 0.84 0.78 -3.78; O 168: 3.51 0.18 1.41; O 144: -2.57 -0.76 -2.52; O 121: 0.05 5.86 -3.22; In 8: -4.45 4.27 -3.10; In 31: -0.28 -1.06 3.62; O 73: 0.04 3.29 -4.06", "about_this_form": ["This form is a minimum in r²SCAN, but not in HSE06. Relaxing it in HSE06 in our DFT code led to another structure, with a move of 0.6 Å and a formation energy about 0.1 eV lower. All values here, HSE06's included, are at r²SCAN's structure."], "nuclei": [{"nucleus": "²H of atom 179", "is": "an H on metal", "neighbours_(and_how_many_O_each_metal_has)": "Ga at 1.65 Å (3 O), In at 1.95 Å (5 O); nearest O at 2.52 and 2.61 Å", "C_Q_MHz": {"r²SCAN": 0.075, "LAK": 0.078, "HSE06": 0.077}, "η": {"r²SCAN": 0.21, "LAK": 0.21, "HSE06": 0.21}}, {"nucleus": "²H of atom 180", "is": "a hydroxyl's H", "neighbours_(and_how_many_O_each_metal_has)": "nearest O at 1.002 and 1.57 Å; its O has Ga at 1.90 Å (4 O), Ga at 1.90 Å (4 O)", "C_Q_MHz": {"r²SCAN": 0.19, "LAK": 0.187, "HSE06": 0.191}, "η": {"r²SCAN": 0.07, "LAK": 0.07, "HSE06": 0.07}}, {"nucleus": "¹⁷O of atom 164", "is": "a hydroxyl's O", "neighbours_(and_how_many_O_each_metal_has)": "Ga at 1.90 Å (4 O), Ga at 1.90 Å (4 O); H at 1.002 Å", "from_the_defect_Å": 1.0, "in_the_perfect_film": "Ga at 1.82 Å (5 O), Ga at 1.87 Å (5 O), In at 2.21 Å (6 O)", "moved_from_there_Å": 1.28, "in_the_perfect_film_in_r²SCAN": {"C_Q_MHz": 4.44, "η": 0.69}, "C_Q_MHz": {"r²SCAN": 5.99, "LAK": 5.75, "HSE06": 6.18}, "η": {"r²SCAN": 0.29, "LAK": 0.35, "HSE06": 0.29}}, {"nucleus": "⁷¹Ga of atom 50", "is": "the nearest metal to an H on metal", "neighbours": "O at 1.79, 1.85 and 1.87 Å; H at 1.65 Å; nearest metal Ga at 2.83 Å", "from_the_defect_Å": 1.65, "in_the_perfect_film": "O at 1.80, 1.85, 1.88 and 1.93 Å; nearest metal Ga at 2.87 Å", "moved_from_there_Å": 0.28, "in_the_perfect_film_in_r²SCAN": {"C_Q_MHz": -21.9, "η": 0.99}, "C_Q_MHz": {"r²SCAN": -24.2, "LAK": -24.3, "HSE06": -25.5}, "η": {"r²SCAN": 0.99, "LAK": 0.98, "HSE06": 0.95}}], "other_atoms_within_4_Å": {"columns": "the atom (and its neighbours), its distance from the defect in Å, C_Q in MHz in the perfect film in r²SCAN, the same here in r²SCAN, LAK and HSE06, and η here in r²SCAN", "rows": ["O 108 (In2Ga, was In2Ga2) 1.57 2.66 3.16 3.08 3.22 0.31", "In 10 (5 O and 1 H, was 6 O) 1.95 190 137 135 144 0.66", "Ga 61 (4 O, was 5 O) 2.16 14.0 28.6 28.7 29.4 0.68", "O 136 (InGa2, was InGa3) 2.20 3.39 4.22 4.01 4.34 0.89", "Ga 43 (4 O, was 5 O) 2.27 -24.5 18.5 18.6 19.2 0.78", "O 93 (InGa2, was In2Ga2) 2.45 -0.69 3.85 3.57 4.08 0.74", "Ga 59 (4 O, was 5 O) 2.57 30.1 27.9 27.7 28.5 0.34", "O 85 (Ga3) 2.61 5.43 5.74 5.43 5.91 0.40", "O 120 (In2Ga) 2.66 5.72 5.39 5.03 5.63 0.83", "O 147 (In2Ga) 2.88 2.88 3.55 3.28 3.70 0.50", "In 2 (6 O, was 5 O) 2.97 -261 -314 -312 -331 0.63", "O 134 (In3Ga) 3.00 3.07 3.02 2.82 3.19 0.38", "O 99 (In3Ga, was In2Ga) 3.09 -2.65 2.31 2.21 2.37 0.28", "O 79 (In2Ga2) 3.11 4.02 3.94 3.73 4.11 0.64", "O 100 (Ga3) 3.11 4.33 4.19 3.80 4.46 0.56", "Ga 55 (5 O) 3.17 21.1 20.1 20.1 20.6 0.86", "O 146 (In3Ga) 3.19 -2.16 -2.12 -1.94 -2.23 0.83", "Ga 49 (5 O) 3.21 13.5 15.6 16.0 16.2 0.57", "O 80 (InGa2) 3.22 6.22 5.40 5.06 5.61 0.51", "O 142 (In2Ga2) 3.25 -1.83 -1.84 -1.72 -1.95 0.79", "O 141 (Ga3) 3.34 5.46 5.99 5.58 6.21 0.39", "In 12 (5 O) 3.35 -225 -232 -228 -247 0.26", "Ga 37 (5 O) 3.42 15.1 -15.0 -15.1 -15.6 0.89", "Ga 40 (4 O) 3.48 -19.5 -18.8 -18.9 -19.7 0.43", "O 118 (Ga3) 3.48 5.84 5.97 5.53 6.17 0.16", "O 86 (In2Ga) 3.49 5.17 5.32 4.85 5.60 0.22", "O 156 (In2Ga2) 3.58 3.45 4.06 3.84 4.21 0.53", "O 168 (In3Ga) 3.60 3.00 2.80 2.57 2.93 0.78", "O 144 (In2Ga) 3.68 4.73 4.89 4.44 5.17 0.26", "O 121 (InGa2) 3.71 4.87 4.01 3.74 4.13 0.47", "In 8 (6 O) 3.76 251 216 215 227 0.91", "In 31 (6 O) 3.78 -196 140 137 147 0.67", "O 73 (Ga3) 3.89 6.12 6.66 6.35 6.81 0.23"]}, "run_times": ["r²SCAN ground state, with core levels and field gradients, in VASP, 2 runs (180 to 181 atoms): 407 to 905 s each on 16 vCPUs (AMD EPYC, Intel Xeon).", "LAK ground state, with core levels and field gradients, in VASP (181 atoms): 846 s on 16 vCPUs (Intel Xeon).", "HSE06 ground state, with core levels and field gradients, in VASP (181 atoms): 5,619 s on 16 vCPUs (AMD EPYC)."]}